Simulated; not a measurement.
{"formula": "NiZr2S4", "space_group": "Cm", "property": "Raman spectrum", "method": {"name": "harmonic modes at Γ, from force constants, Born charges and Raman tensors by perturbation theory in r²SCAN, with Placzek's formula for a powder's areas at 532 nm and 300 K, off resonance", "program": "The DFT code, with our own scripts for the modes, their symmetries and their areas", "known_error": "In our tests on 40 insulators, half of 110 measured Raman lines were met within 1.4%, and nine in ten within 7%."}, "notes": ["Strongest means of largest area. Widths aren't calculated, and a narrow line may stand taller.", "Only a few kinds of bond are examined in naming a mode's motion, so it may also stretch others.", "Polar modes are given at their transverse frequencies, with only the Raman area that is scattered within about 15 cm⁻¹ of those. Their longitudinal and oblique waves scatter at other frequencies, and are left out of the lines, the total and the shares.", "Stability away from Γ wasn't calculated."], "caution": "Some of these results are doubtful; see the notes after them.", "structure": {"cell": {"a": 13.239, "b": 3.687, "c": 6.316, "beta": 118.49}, "sites": [["Ni", "2a", 0, 0, 0], ["Zr", "2a", 0.1767, 0, 0.8499], ["Zr", "2a", 0.6725, 0, 0.3342], ["S", "2a", 0.0494, 0, 0.3883], ["S", "2a", 0.3019, 0, 0.3035], ["S", "2a", 0.5443, 0, 0.8753], ["S", "2a", 0.8029, 0, 0.807]], "relaxed_in": "r²SCAN", "starting_structure": "a calculated one from the Materials Project"}, "values": {"lines_allowed_by_symmetry": 18, "strongest_line_cm-1": null, "strongest_line_percent_of_area": null, "strongest_line_efficiency_1e-9_per_cm_per_sr": null, "total_efficiency_1e-9_per_cm_per_sr": null, "lines": [{"frequency_cm-1": 105, "symmetry": "A′", "area_percent_of_strongest": null, "kinetic_energy_and_motion": "Zr 78%"}, {"frequency_cm-1": 123, "symmetry": "A″", "area_percent_of_strongest": null, "kinetic_energy_and_motion": "Zr 51%, Ni 31%, S 17%"}, {"frequency_cm-1": 128, "symmetry": "A″", "area_percent_of_strongest": null, "kinetic_energy_and_motion": "Zr 57%, Ni 35%"}, {"frequency_cm-1": 150, "symmetry": "A′", "area_percent_of_strongest": null, "kinetic_energy_and_motion": "Ni 47%, Zr 39%"}, {"frequency_cm-1": 169, "symmetry": "A′", "area_percent_of_strongest": null, "kinetic_energy_and_motion": "Zr 49%, Ni 28%, S 22%"}, {"frequency_cm-1": 201, "symmetry": "A′", "area_percent_of_strongest": null, "kinetic_energy_and_motion": "Ni 61%, Zr 25%"}, {"frequency_cm-1": 204, "symmetry": "A″", "area_percent_of_strongest": null, "kinetic_energy_and_motion": "S 72%, Zr 28%"}, {"frequency_cm-1": 222, "symmetry": "A′", "area_percent_of_strongest": null, "kinetic_energy_and_motion": "S 77%, Zr 21%"}, {"frequency_cm-1": 243, "symmetry": "A″", "area_percent_of_strongest": null, "kinetic_energy_and_motion": "S 92%"}, {"frequency_cm-1": 244, "symmetry": "A″", "area_percent_of_strongest": null, "kinetic_energy_and_motion": "S 93%"}, {"frequency_cm-1": 266, "symmetry": "A′", "area_percent_of_strongest": null, "kinetic_energy_and_motion": "S 80%, Zr 19%"}, {"frequency_cm-1": 286, "symmetry": "A′", "area_percent_of_strongest": null, "kinetic_energy_and_motion": "S 86%"}, {"frequency_cm-1": 301, "symmetry": "A′", "area_percent_of_strongest": null, "kinetic_energy_and_motion": "S 91%"}, {"frequency_cm-1": 305, "symmetry": "A′", "area_percent_of_strongest": null, "kinetic_energy_and_motion": "S 83%, Zr 17%"}, {"frequency_cm-1": 324, "symmetry": "A′", "area_percent_of_strongest": null, "kinetic_energy_and_motion": "S 74%, Zr 25%"}, {"frequency_cm-1": 351, "symmetry": "A′", "area_percent_of_strongest": null, "kinetic_energy_and_motion": "S 83%; stretches Ni–S"}, {"frequency_cm-1": 361, "symmetry": "A″", "area_percent_of_strongest": null, "kinetic_energy_and_motion": "S 82%, Ni 17%; stretches Ni–S"}, {"frequency_cm-1": 374, "symmetry": "A′", "area_percent_of_strongest": null, "kinetic_energy_and_motion": "S 96%; stretches Ni–S"}], "optical_modes_by_where_symmetry_allows_them": {"Raman and infrared": "12A′ + 6A″"}, "mean_electronic_permittivity": null}, "ground_state": {"method": "r²SCAN", "program": "dft", "energy_above_hull_meV_per_atom": 0, "magnetic_order": "none"}, "notes_on_the_results": {"notes": ["In r²SCAN the crystal has almost no gap, so any laser would be in resonance.", "In r²SCAN the least direct gap is only 0.18 eV, under our limit of 0.3 eV, below which the response to a field may not be converged.", "In r²SCAN the least direct gap is only 0.18 eV, under our limit of 0.7 eV, below which a response of third order depends strongly on the gap, and may not be converged. So the lines' areas, the permittivity and any longitudinal frequency are unsettled, and nothing that rests on them counts as a value.", "By the unsettled areas, the line of largest area, at 305 cm⁻¹ and of symmetry A′, has an efficiency of 73371 × 10⁻⁹ per cm and steradian, and 25% of the area of all the transverse lines. Together, they have 299321 × 10⁻⁹ per cm and steradian.", "The line at 201 cm⁻¹ is 71% as strong as the strongest, so the calculation's error could make them change places.", "In the vibration at 305 cm⁻¹, with the largest move of an atom taken as 0.1 Å, the first-order changes of length include −0.02 to +0.02 Å for Ni–S (2.19 to 2.29 Å long, and changing most at 2.29) and −0.04 to +0.09 Å for Zr–S (2.54 to 2.64 Å long, and changing most at 2.57).", "For the three strongest lines by the unsettled areas, the sites with at least 15% of the kinetic energy are: S3 (38%), S1 (25%) and S2 (17%) in the A′ line at 305 cm⁻¹; Ni (61%) in the A′ line at 201 cm⁻¹; S3 (44%) and S1 (27%) in the A′ line at 301 cm⁻¹. An element's sites are numbered in the structure's order.", "With a least direct gap of only 0.18 eV in r²SCAN, the Raman strengths are rough, and in our test a gap of 1.2 eV gave ZnO the wrong strongest line. They grow fast as a gap narrows, so any error in the gap shows in them, and a laser of 2.33 eV that is near the real gap, or above it, gives other strengths, by resonance.", "The remaining notes are on the crystal's structure and ground state.", "In r²SCAN, a gap as narrow as this crystal's is often half the real one, or less."]}, "run_times": {"this_property": ["r²SCAN DFPT Γ-point phonons with their ground state (7 atoms, 288 k-points): 27 s on 16 vCPUs (AMD EPYC).", "r²SCAN DFPT Γ-point phonons, permittivity and Born charges with their ground state (7 atoms, 288 k-points, further k-points of its own for the field's response): 74 s on 16 vCPUs (AMD EPYC).", "r²SCAN DFPT Raman tensors and χ⁽²⁾ with their ground state (7 atoms, 144 k-points, 1,008-point k-mesh for the density and further k-points of its own for the field's response): 15 min on 16 vCPUs (Intel Xeon).", "Together these used 4.4 vCPU-hours."]}}